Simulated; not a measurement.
{"property": "XPS core-level shifts at a defect", "host": "zinc-blende ZnSe", "formula": "ZnSe", "space_group": "F-43m", "defect": "Sn on a site of Zn", "symbol": "Sn_Zn(0)", "charge": 0, "series": ["Core-level shifts of the host's atoms around a guest on a site of Zn in zinc-blende ZnSe"], "method": "Every value is calculated by DFT, and not measured, in the plane-wave PAW program VASP 6.6.1. The cell has 216 sites, on a lattice from r²SCAN in our DFT code, with one mean-value k-point, a cutoff of 320 eV, a finer grid for the density than usual and the PAW files Se_GW, Sn_d and Zn. The start is the lowest state of this charge in an earlier search of many sites, shapes and spins, in r²SCAN and HSE06. Its relaxation is in the meta-GGA r²SCAN, as a closed shell. That state's bonds, charges and core levels are used to choose at most three atoms, within 5.5 Å of the defect. On that structure, r²SCAN, the screened hybrid HSE06 and the GGA PBEsol give each one's binding energy as the difference of two total energies (ΔSCF), without and with a whole core hole. Its electron leaves the cell, the valence electrons relax, and the atoms and the other core electrons are held. The hole has no spin, and there is no spin–orbit coupling. Such an energy holds a constant of the PAW file, so only its shift is given, from a reference in the same supercell. Our own code aligns each cell with the perfect one by its far atoms' core levels, and takes out the potential of a charged defect's images, as Kumagai and Oba's point charges (Phys. Rev. B 89, 195205) in the crystal's calculated static permittivity. Bader charges are from critic2, with the smooth valence density summed in the whole density's basins, so they can differ from all-electron ones. The warm-ups start from neutral atoms' density, which in a charged cell draws a harmless warning from VASP's mixer (BRMIX).", "definitions": "A positive shift is to a higher binding energy. It's that between two peaks of one sample, with one Fermi level, in the limit of few defects. A defect that moves the Fermi level also moves all the peaks together, which isn't counted. A charged defect's own potential is counted, with no screening by free carriers or by a nearby defect of the other sign. The initial-state part is from the Kohn–Sham core level in the ground state, and the screening part is the rest, which is negative where the electrons screen the hole better than at the reference. The final state is the one that an SCF with a closed shell reached, and there are no satellites, widths or intensities. Few atoms lie beside a dilute defect, so a shift doesn't show that its peak could be seen. A small v is a vacancy.", "lab_check": "This method missed its lab check, whose mark was a mean miss of 25%. On 36 shifts of a host's atom with one or two known bonds changed, r²SCAN's mean miss was 0.63 eV, or 56% of the measured shifts' mean size (59% in HSE06 and 52% in PBEsol). Of the 34 that were measured at 0.3 eV or more, it gave 33 the right sign and 1 almost no shift, but it gave the smaller shift of Si–H in silicon the wrong sign. All are lines of O, C, Si, Ge or As, so no metal's line was checked, and none was measured at a lone defect in a bulk crystal. They are of the same bond at a surface, at an interface or in a film, where its strain, screening and charge differ. Our shift was too large in 13 of the 14 where our defect was charged (mostly O–H), and too small in 15 of the 22 where it was neutral. On 6 shifts between two forms of a guest, mostly in heavily doped or implanted samples, r²SCAN's mean miss was 2.55 eV (89%), with every sign right. Most of that miss is from two shifts in SiO₂ between forms of opposite charge, which it made about 2.5 times too large.", "known_error": "In our tests in r²SCAN, a cell about twice as large moved 35 shifts at 16 charged defects by a mean 0.02 eV (1.5% of their mean size) and at most 0.08, and 12 shifts at 6 neutral ones by a mean 0.04 eV (6%) and at most 0.15, at a deep defect in silicon. A cutoff of 600 eV with harder PAW files for the light elements moved 20 shifts by a mean 0.01 eV (0.7%). Like atoms' core levels in the perfect cells differ by up to 0.04 eV, and mostly by under 0.01, so a shift of under 0.1 eV means little. Searching 47 defects again, with three times the random moves, found a state that was over 0.1 eV lower at 5 of their 154 stable charges (3%), all in oxides.", "notes": ["Sn's own line isn't given, as this defect is the reference for Sn's other forms in this crystal."], "run_times": ["r²SCAN relaxation in VASP, with core levels and a triplet's single point (216 atoms): 2,014 s on 16 vCPUs (Intel Xeon).", "r²SCAN relaxation of the perfect cell in VASP, with core levels (216 atoms): 1,270 s on 16 vCPUs (AMD EPYC).", "r²SCAN single point in VASP, and its Bader charges in critic2, 2 runs (216 atoms): 962 to 1,191 s each on 16 vCPUs (AMD EPYC, Intel Xeon).", "r²SCAN single points without a core hole and with each, in VASP, from a semilocal warm-up, 3 runs (216 atoms): 1,303 to 2,374 s each on 16 vCPUs (Intel Xeon).", "HSE06 single point without a core hole, in VASP, from a semilocal warm-up, 2 runs (216 atoms): 5,458 to 6,090 s each on 16 vCPUs (Intel Xeon).", "HSE06 single point with a core hole, in VASP, from a semilocal warm-up, 4 runs (216 atoms): 4,268 to 6,619 s each on 16 vCPUs (AMD EPYC, Intel Xeon).", "PBEsol single points without a core hole and with each, in VASP, from a semilocal warm-up, 3 runs (216 atoms): 960 to 1,490 s each on 16 vCPUs (AMD EPYC, Intel Xeon).", "PBEsol single point without a core hole, in VASP, from a semilocal warm-up (216 atoms): 450 s on 16 vCPUs (AMD EPYC)."]}